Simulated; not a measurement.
{"formula": "RbReO4", "space_group": "I4_1/a", "property": "spin–orbit splittings at the band edges", "method": {"name": "r²SCAN with spin–orbit coupling", "program": "dft", "known_error": "In our tests on 11 semiconductors with no atom heavier than tellurium, r²SCAN's split-off energies were typically 5% under the measured ones (in Carrier and Wei, arXiv:cond-mat/0403409), while its gaps are usually too narrow, and its spin splittings have had only one test against measurement (Sakano et al., arXiv:1205.3005)."}, "notes": ["The bands, and so the gap, were made self-consistent with spin–orbit coupling, with no atom moved.", "The crystal has an inversion, which with time reversal keeps every level twofold, so no band's spins are split.", "The remaining notes are on the crystal's structure and ground state.", "The gap in r²SCAN is typically 20 to 30% too narrow, by our tests."], "structure": {"origin_choice": 2, "cell": {"a": 5.89, "c": 12.98}, "sites": [["Rb", "4a", 0, 0.25, 0.125], ["Re", "4b", 0, 0.25, 0.625], ["O", "16f", 0.1181, 0.0399, 0.7012]], "relaxed_in": "r²SCAN", "starting_structure": "a calculated one from the Materials Project"}, "values": {"r²SCAN_gap_without_the_coupling_eV": 4.73, "r²SCAN_gap_with_the_coupling_eV": 4.7, "valence_top_at": "Γ", "conduction_bottom_at": "Γ", "valence_spin_splitting_meV": 0, "valence_spin_splitting_coefficient_α_eV_Å": 0, "conduction_spin_splitting_meV": 0, "conduction_spin_splitting_coefficient_α_eV_Å": 0}, "ground_state": {"method": "r²SCAN", "program": "dft", "energy_above_hull_meV_per_atom": 0, "magnetic_order": "none"}, "notes_on_the_results": {"notes": ["Without the coupling, neither edge is a threefold level that lies clear of the other bands, so no split-off energy is given."]}, "run_times": {"this_property": ["r²SCAN+SOC single point with band energies (12 atoms, 4×4×4 k-mesh, with a search for the band edges over many further k-points): 6 s on 16 vCPUs (AMD EPYC)."]}}